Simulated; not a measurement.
{"property": "hyperfine couplings of a paramagnetic defect, as ESR and ENDOR would see them", "host": "bulk hexagonal BN", "formula": "BN", "defect": "O on a site of N", "symbol": "O_N", "charge": 0, "spin_S": "1/2", "method": "Every coupling is calculated by DFT, and not measured, in the plane-wave PAW program VASP 6.6.1 (a patched build), with the tensors as in Szász, Hornos, Marsman and Gali (Phys. Rev. B 88, 075202). Each is under its method's name: the screened hybrid HSE06; DD-PBE0, an unscreened hybrid with a share of 1/ε∞ = 0.262 of exact exchange (with ε∞ from r²SCAN in our DFT code); the meta-GGA r²SCAN; or the GGA PBEsol. With less exact exchange a trapped carrier tends to spread further. The cell has 168 sites, on the measured lattice (Wyckoff, Crystal Structures, volume 1, 1963), with the Γ point alone, a cutoff of 400 eV and the PAW files B, N and O. The starting structure and the spin came from an earlier search over sites, shapes and spins, in r²SCAN and HSE06 in our DFT code. HSE06 relaxed it at that spin, aiming at forces under 0.05 eV/Å. Each method was then made self-consistent at that one structure and spin, from HSE06's orbitals. The contact term includes VASP's perturbative term for the core's polarisation at B, N and O, which VASP finds with a GGA's potential in every method. The calculation is scalar-relativistic, with no spin–orbit coupling, and so has no g shift and no orbital term. It has no vibrations either. Nuclear spins, moments and abundances are from EasySpin's table, after Stone (IAEA INDC(NDS)-0658 and 0650).", "lab_check": "For nuclei other than transition-metal guests' own, the method passed its check against 73 measured couplings of 45 centres: HSE06's median error in a coupling's size was 7%, with 65 within 30%. DD-PBE0's was 7%, r²SCAN's 10% and PBEsol's 19%. HSE06's median error in 16 measured quadrupole couplings' sizes was 8%, and 58 of 71 centres had the point group of their source's model. Signs weren't checked, and many of the measured values were read from abstracts or from others' tables. Another 8 measured centres have no finished calculation.", "known_error": "In tests in HSE06 on a few centres, the largest coupling of the atom with the most spin changed by up to 7% in a cell twice as large (5 centres, in SiC, AlN, Si₃N₄ and HfO₂), by up to 3% with a higher cutoff and finer grids (9 centres), and by under 1% when relaxed further (10). In the first two of those tests, weaker couplings changed by up to 11% and 6%. All of those were at the Γ point. For five more centres in smaller cells of InGaZnO₄, In₂O₃ and ZnO, three of them at a mean-value point, the higher cutoff and finer grids changed none by over 4%. In narrower gaps the spin reaches further, and the errors are larger: for Se⁺ in Si, in PBEsol, 512 sites on a mesh changed the nearest Si's coupling by about 20%, and a weaker one by over a factor of two. Each PAW file was tested on a few small radicals or free ions, against all-electron X2C in PySCF in the same functional, with the coupling's operator by our own code. Each isotope below has VASP's error in a for the worst test with s-like spin, and for the worst with pure p or d spin, whose a comes from polarisation alone, where there was such a test. Those errors are percentages of the all-electron HSE06 value, and a positive one lies on the side away from zero. With p or d spin, much of r²SCAN's and PBEsol's difference from HSE06 in a is this error in the core's treatment, so b and the atoms' spins compare the functionals more fairly. The field gradients weren't tested in that way. Quadrupole couplings of B, Zn, Ga, Ge and In may be somewhat off. Searching 61 defects again, with three times the random moves, found a lower state at 7 of their 183 stable charges (4%).", "definitions": "Couplings are for H = S·A·I, with the state's whole spin S, and include the sign of the isotope's magnetic moment. The isotropic part a is the contact term. The axial part b is half of the dipolar principal value of largest size, so an axial tensor has a + 2b along its axis and a − b across it. At g = 2, 28.0 MHz splits a line by 1 mT. Vzz is the electric field gradient's principal value of largest size, and η is |Vxx − Vyy|/|Vzz|. In the methods other than HSE06, b and Vzz are from the principal values whose axes lie nearest to HSE06's. An atom's spin is the net spin, in electrons, of all the space that is nearer to it than to any other atom, so a vacancy's is shared among its neighbours. The parts by angular momentum are those within its PAW sphere, which misses much of a diffuse orbital and can take in some of a neighbour's. Places are in Å from the defect's middle. They and the axes are in the Cartesian frame of the primitive cell below. A small v is a vacancy.", "structure_in_HSE06": {"in_words": "One O lies on a 3-fold site of N, with 3 B at 1.44 to 1.61 Å.", "atoms_as_element_x_y_z_spin": ["O 0.00 0.00 0.00 0.06", "B -1.27 0.69 0.06 0.01", "B 1.27 0.69 0.06 0.01", "B 0.00 -1.54 0.49 0.61"]}, "spin_on_all_atoms_by_element": {"HSE06": {"B": 0.81, "N": 0.13, "O": 0.06}, "DD-PBE0": {"B": 0.81, "N": 0.13, "O": 0.06}, "r²SCAN": {"B": 0.82, "N": 0.12, "O": 0.06}, "PBEsol": {"B": 0.81, "N": 0.14, "O": 0.05}}, "isotopes": {"¹⁷O": {"I": "5/2", "γ/2π_MHz/T": -5.774, "Q_barn": -0.0256, "natural_abundance_percent": 0.038, "tests_on_radicals": {"with s-like spin": {"all_electron_a_in_HSE06_MHz": -275, "VASP's_error_percent": {"HSE06": 3, "r²SCAN": 15, "PBEsol": 6}}, "with pure p spin": {"all_electron_a_in_HSE06_MHz": -58.8, "VASP's_error_percent": {"HSE06": 5, "r²SCAN": 69, "PBEsol": 19}}, "VASP's_error_in_b_in_HSE06_percent": 2}}, "¹¹B": {"I": "3/2", "γ/2π_MHz/T": 13.663, "Q_barn": 0.04059, "natural_abundance_percent": 80.1, "tests_on_radicals": {"with s-like spin": {"all_electron_a_in_HSE06_MHz": 375, "VASP's_error_percent": {"HSE06": 1, "r²SCAN": 2, "PBEsol": 4}}, "with pure p spin": {"all_electron_a_in_HSE06_MHz": -22.0, "VASP's_error_percent": {"HSE06": 99, "r²SCAN": -81, "PBEsol": 5}}, "VASP's_error_in_b_in_HSE06_percent": 2}}, "¹⁴N": {"I": "1", "γ/2π_MHz/T": 3.078, "Q_barn": 0.02044, "natural_abundance_percent": 99.632, "tests_on_radicals": {"with s-like spin": {"all_electron_a_in_HSE06_MHz": 127, "VASP's_error_percent": {"HSE06": 2, "r²SCAN": 13, "PBEsol": 5}}, "with pure p spin": {"all_electron_a_in_HSE06_MHz": 26.2, "VASP's_error_percent": {"HSE06": 6, "r²SCAN": 67, "PBEsol": 22}}, "VASP's_error_in_b_in_HSE06_percent": 3}}}, "about_the_shells": "No symmetry was imposed on the runs. The approximate point group has those of the crystal's operations that keep the nearby atoms within 0.07 Å (0.2 Å in a flexible network, if its bonds match), and the main spins and their couplings within 15%, in HSE06 or on a mesh if one was run. Spins and tensors are averaged over it, since the supercell and its k-point often have less symmetry than the defect. Where they split like nuclei by more than that, the group found is too low. A shell is the nuclei of one element that lie about as far from the defect's middle and whose principal values match within about 5% of the largest, by symmetry or by chance. Its values are their mean, and its place, neighbours and axis are those of one of them. Only the defect's own atoms, those with the most spin and the most strongly coupled are given, and none that lies nearly as close to the defect's image in the next cell. The values are for one frozen structure, whose spin can be gathered on fewer atoms than ESR finds. A real centre that hops or tunnels between like distortions shows their average, and one on another of the host's sites may differ.", "approximate_point_group": "Cs", "shells": [{"nucleus": "¹⁷O", "count": 1, "role": "the defect's own", "place_Å": "0.00 0.00 0.00", "from_the_nearest_atom_with_the_most_spin_Å": 1.61, "neighbours": "3 B at 1.44 to 1.61 Å", "spin_on_each_atom": {"HSE06": 0.056, "DD-PBE0": 0.057, "r²SCAN": 0.055, "PBEsol": 0.049}, "spin_in_its_sphere_in_HSE06": {"s": 0.008, "p": 0.019}, "isotropic_a_MHz": {"HSE06": -77.9, "DD-PBE0": -78.3, "r²SCAN": -86.5, "PBEsol": -73.6}, "core's_part_of_a_in_HSE06_MHz": 2.52, "axial_b_MHz": {"HSE06": -5.63, "DD-PBE0": -5.73, "r²SCAN": -5.55, "PBEsol": -4.15}, "principal_values_in_HSE06_MHz": [-89.2, -72.4, -72.2], "axis_of_b_in_HSE06": "0.00 -0.34 0.94", "quadrupole_coupling_eQVzz/h_MHz": {"HSE06": 5.03, "DD-PBE0": 5.03, "r²SCAN": 4.72, "PBEsol": 4.66}, "η_in_HSE06": 0.51}, {"nucleus": "¹¹B", "count": 1, "role": "the one with the most spin in HSE06", "place_Å": "0.00 -1.54 0.49", "neighbours": "2 N at 1.47 Å and 1 O at 1.61 Å", "spin_on_each_atom": {"HSE06": 0.612, "DD-PBE0": 0.614, "r²SCAN": 0.608, "PBEsol": 0.541}, "spin_in_its_sphere_in_HSE06": {"s": 0.074, "p": 0.262}, "isotropic_a_MHz": {"HSE06": 343, "DD-PBE0": 344, "r²SCAN": 376, "PBEsol": 294}, "core's_part_of_a_in_HSE06_MHz": -41.6, "axial_b_MHz": {"HSE06": 36.1, "DD-PBE0": 36.2, "r²SCAN": 36.6, "PBEsol": 31.6}, "principal_values_in_HSE06_MHz": [415, 307, 306], "axis_of_b_in_HSE06": "0.00 0.26 0.96", "quadrupole_coupling_eQVzz/h_MHz": {"HSE06": 2.71, "DD-PBE0": 2.72, "r²SCAN": 2.75, "PBEsol": 2.47}, "η_in_HSE06": 0.1}, {"nucleus": "¹⁴N", "count": 1, "place_Å": "-0.01 -1.55 3.65", "from_the_nearest_atom_with_the_most_spin_Å": 3.16, "neighbours": "3 B at 1.44 Å", "spin_on_each_atom": {"HSE06": 0.043, "DD-PBE0": 0.043, "r²SCAN": 0.043, "PBEsol": 0.038}, "spin_in_its_sphere_in_HSE06": {"s": 0.004, "p": 0.016}, "isotropic_a_MHz": {"HSE06": 10.7, "DD-PBE0": 10.8, "r²SCAN": 11.9, "PBEsol": 10.4}, "core's_part_of_a_in_HSE06_MHz": -1.17, "axial_b_MHz": {"HSE06": 1.55, "DD-PBE0": 1.57, "r²SCAN": 1.66, "PBEsol": 1.26}, "principal_values_in_HSE06_MHz": [13.8, 9.12, 9.12], "axis_of_b_in_HSE06": "0.00 -0.06 1.00", "quadrupole_coupling_eQVzz/h_MHz": {"HSE06": -0.21, "DD-PBE0": -0.23, "r²SCAN": -0.15, "PBEsol": 0.09}, "η_in_HSE06": 0.08}, {"nucleus": "¹⁴N", "count": 2, "place_Å": "-1.26 -2.23 0.16", "from_the_nearest_atom_with_the_most_spin_Å": 1.47, "neighbours": "3 B at 1.42 to 1.47 Å", "spin_on_each_atom": {"HSE06": 0.025, "DD-PBE0": 0.026, "r²SCAN": 0.022, "PBEsol": 0.024}, "spin_in_its_sphere_in_HSE06": {"s": 0.003, "p": 0.001}, "isotropic_a_MHz": {"HSE06": 10.6, "DD-PBE0": 10.7, "r²SCAN": 12.2, "PBEsol": 9.79}, "core's_part_of_a_in_HSE06_MHz": 0.06, "axial_b_MHz": {"HSE06": 1.04, "DD-PBE0": 1.06, "r²SCAN": 1.1, "PBEsol": 0.84}, "principal_values_in_HSE06_MHz": [12.7, 9.72, 9.43], "axis_of_b_in_HSE06": "0.43 0.40 0.81", "quadrupole_coupling_eQVzz/h_MHz": {"HSE06": -0.62, "DD-PBE0": -0.63, "r²SCAN": -0.61, "PBEsol": -0.56}, "η_in_HSE06": 0.69}, {"nucleus": "¹⁴N", "count": 2, "place_Å": "-1.26 0.62 3.49", "from_the_nearest_atom_with_the_most_spin_Å": 3.9, "neighbours": "3 B at 1.44 to 1.45 Å", "spin_on_each_atom": {"HSE06": 0.005, "DD-PBE0": 0.005, "r²SCAN": 0.005, "PBEsol": 0.005}, "spin_in_its_sphere_in_HSE06": {"s": 0.001, "p": 0.002}, "isotropic_a_MHz": {"HSE06": 1.67, "DD-PBE0": 1.68, "r²SCAN": 1.82, "PBEsol": 1.94}, "core's_part_of_a_in_HSE06_MHz": -0.09, "axial_b_MHz": {"HSE06": 0.23, "DD-PBE0": 0.23, "r²SCAN": 0.25, "PBEsol": 0.2}, "principal_values_in_HSE06_MHz": [2.12, 1.46, 1.42], "axis_of_b_in_HSE06": "-0.36 0.49 0.79", "quadrupole_coupling_eQVzz/h_MHz": {"HSE06": -0.06, "DD-PBE0": -0.08, "r²SCAN": 0.04, "PBEsol": 0.18}}, {"nucleus": "¹⁴N", "count": 2, "place_Å": "2.48 -0.06 0.10", "from_the_nearest_atom_with_the_most_spin_Å": 2.91, "neighbours": "3 B at 1.43 to 1.46 Å", "spin_on_each_atom": {"HSE06": 0.003, "DD-PBE0": 0.003, "r²SCAN": 0.003, "PBEsol": 0.004}, "isotropic_a_MHz": {"HSE06": 0.74, "DD-PBE0": 0.74, "r²SCAN": 0.79, "PBEsol": 1.12}, "core's_part_of_a_in_HSE06_MHz": -0.02, "axial_b_MHz": {"HSE06": 0.13, "DD-PBE0": 0.13, "r²SCAN": 0.12, "PBEsol": 0.12}, "principal_values_in_HSE06_MHz": [1.0, 0.72, 0.51], "quadrupole_coupling_eQVzz/h_MHz": {"HSE06": 0.34, "DD-PBE0": 0.35, "r²SCAN": 0.32, "PBEsol": 0.22}, "η_in_HSE06": 0.74}, {"nucleus": "¹⁴N", "count": 1, "place_Å": "-0.01 -1.55 -3.21", "from_the_nearest_atom_with_the_most_spin_Å": 3.7, "neighbours": "3 B at 1.44 to 1.45 Å", "spin_on_each_atom": {"HSE06": 0.001, "DD-PBE0": 0.001, "r²SCAN": 0.001, "PBEsol": 0.001}, "isotropic_a_MHz": {"HSE06": 0.52, "DD-PBE0": 0.52, "r²SCAN": 0.65, "PBEsol": 0.76}, "core's_part_of_a_in_HSE06_MHz": -0.02, "axial_b_MHz": {"HSE06": 0.09, "DD-PBE0": 0.09, "r²SCAN": 0.09, "PBEsol": 0.09}, "principal_values_in_HSE06_MHz": [0.7, 0.43, 0.42], "axis_of_b_in_HSE06": "0.00 0.01 1.00", "quadrupole_coupling_eQVzz/h_MHz": {"HSE06": -0.12, "DD-PBE0": -0.13, "r²SCAN": -0.04, "PBEsol": 0.12}, "η_in_HSE06": 0.11}, {"nucleus": "¹⁴N", "count": 2, "place_Å": "1.25 2.11 0.07", "from_the_nearest_atom_with_the_most_spin_Å": 3.88, "neighbours": "3 B at 1.43 to 1.46 Å", "spin_on_each_atom": {"HSE06": 0.0, "DD-PBE0": 0.0, "r²SCAN": 0.0, "PBEsol": 0.001}, "spin_in_its_sphere_in_HSE06": {"p": -0.001}, "isotropic_a_MHz": {"HSE06": 0.4, "DD-PBE0": 0.4, "r²SCAN": 0.49, "PBEsol": 0.57}, "core's_part_of_a_in_HSE06_MHz": 0.05, "axial_b_MHz": {"HSE06": 0.12, "DD-PBE0": 0.12, "r²SCAN": 0.12, "PBEsol": 0.13}, "principal_values_in_HSE06_MHz": [0.63, 0.34, 0.22], "axis_of_b_in_HSE06": "0.34 0.91 -0.22", "quadrupole_coupling_eQVzz/h_MHz": {"HSE06": -0.19, "DD-PBE0": -0.2, "r²SCAN": -0.12, "PBEsol": 0.0}, "η_in_HSE06": 0.96}], "agreement_between_methods": {"about": "Each is against HSE06. The overlap is 1 − Σ|s − s′|/Σ(|s| + |s′|) over all atoms, and is 1 where their spins are the same. The counts and the mean are over the shells above that have a principal value of 5 MHz or more in HSE06, and the mean is of the changes' sizes, in the principal value whose axis lies nearest to that of HSE06's largest. DD-PBE0 has nearly HSE06's share of exact exchange in this host, so their agreement is little test.", "DD-PBE0": {"overlap_of_the_atoms'_spins": 1.0, "shells_with_the_same_sign_of_a": "4 of 4", "same_strongest_shell": true, "mean_change_in_the_largest_principal_value_percent": 1}, "r²SCAN": {"overlap_of_the_atoms'_spins": 0.98, "shells_with_the_same_sign_of_a": "4 of 4", "same_strongest_shell": true, "mean_change_in_the_largest_principal_value_percent": 10}, "PBEsol": {"overlap_of_the_atoms'_spins": 0.91, "shells_with_the_same_sign_of_a": "4 of 4", "same_strongest_shell": true, "mean_change_in_the_largest_principal_value_percent": 9}}, "host_crystal": {"space_group": "P6_3/mmc", "primitive_cell_Å": ["2.5040 0.0000 0.0000", "-1.2520 2.1685 0.0000", "0.0000 0.0000 6.6610"], "supercell_matrix": [[-2, 3, -1], [-2, 3, 1], [5, 3, -1]], "nearest_image_Å": 12.8}, "run_times": ["a rough start in PBEsol or PBEsol+U, an HSE06 relaxation, and the couplings in HSE06 and then in the three other methods, in VASP (168 atoms): 1,385 s on 16 vCPUs (AMD EPYC)."]}